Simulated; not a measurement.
{"material": "amorphous SiO₂/largely crystalline HfO₂ with an oxide layer of 75% La and 25% Sm", "family": "dipole layers between amorphous silica and largely crystalline hafnia", "design": {"dopant": "La", "codopant": "Sm", "share": 25}, "added_cations_1e14_per_cm2": {"La": 5.44, "Sm": 1.81}, "method": "Learned potentials made this structure. NEP89 quenched the two films, and PET-MAD relaxed them, and then, with every mass set to 25 u, melted the middle of the stack at 5000 K, held it at 3200 K for 4.5 ps, cooled it to 1400 K in 9 ps and then to 100 K, and relaxed it. r²SCAN in our DFT code at 500 eV (PAW, Γ point, dipole correction) then relaxed it for up to 12 steps, towards 0.12 eV/Å. Atoms tagged 0 stayed where the potentials put them, and those tagged 2 moved as one body. The undoped stacks' and crystalline oxides' values were calculated beforehand in our DFT code, with the same PAW files. A threshold shift is the vacuum step of a blank, which is the same stack with a layer of HfO₂, less this stack's. The learned potential is poor for open 4f shells, so it melted Y in place of Sm, and only the DFT relaxation tells the two apart. There Sm is trivalent, with its 4f electrons held in the core, so their levels are left out of the gap.", "check_against_measurements": "This method missed its check: for six elements, differences between mean shifts were 0.32 V off, where 0.25 was allowed and predicting no change gives 0.44. That supports a large change's direction, and not its size. The other quantities are unchecked. No measured shift was compared for Sm.", "limits": "There is no silicon channel, gate metal or fixed charge, and the layer was put at the interface by hand. The potentials have no explicit long-range electrostatics. PET-MAD's energies favour large dipoles more than r²SCAN's do, so it probably exaggerates differences between layers. The slab's free faces can set its gap. The melt's height is fixed by an assumed volume for each oxide, which the added thickness mostly repeats.", "note": "This is one small glass. Its step scatters from glass to glass by 0.6 to 1.2 V, depending on the layer, so only the mean of many is a prediction. A state's shares are as our DFT code divides it among the atoms, and another division would give other shares.", "caution": "Some of these results are doubtful; see the notes after them.", "zero_of_the_shifts": "The blank only adds HfO₂ to HfO₂, which should shift nothing, yet its vacuum step lies 0.26 ± 0.05 V from that of the stack with no layer, for an unknown cause. So the zero of these shifts is unsure by about that much, and those from the blank were mostly more negative than the measured ones.", "threshold_shift_of_all_cells_V": {"mean": -0.629, "standard_error": 0.072, "cells": 127, "mean_from_the_stack_with_no_layer": -0.373}, "r2SCAN": {"vacuum_step_hafnia_less_silica_eV": -0.386, "slab_gap_eV": 4.008, "highest_filled_state_shares": {"Si": 0.0, "O": 0.96, "Hf": 0.04, "La": 0.0, "Sm": 0.0}, "lowest_empty_state_shares": {"Si": 0.01, "O": 0.33, "Hf": 0.19, "La": 0.44, "Sm": 0.01}, "threshold_shift_V": -0.465, "largest_force_left_eV_per_angstrom": 0.087, "dopants": {"La": {"effective_coordination_number": 5.25, "oxygen_bond_angstrom": 2.435, "share_of_its_oxygens_on_Si": 0.38, "share_of_its_oxygens_on_Hf": 0.69}, "Sm": {"effective_coordination_number": 5.79, "oxygen_bond_angstrom": 2.357, "share_of_its_oxygens_on_Si": 0.15, "share_of_its_oxygens_on_Hf": 0.69}}, "Si_O_Si_bridges": 43, "oxygens_on_one_Si": 10, "O_O_bonds": 0}, "structure_from_the_learned_potentials": {"cell_angstrom": [10.5, 10.5, 30.0], "elements": "Si O Si O O O O O O Si O O O O Si Si O Si O Si O O O O Si O Si Si O O Si O O Si Si Si O O O Si O Si O O O Si Si Si Si O O O O O O O O O O O Si Si O O Si O O Si O O O O O O O Hf Hf O O Hf O O O Hf O O Hf O Hf O O Hf O Hf O O Hf Hf O O Hf O O Hf O O O O Hf Hf Hf O O O O O Hf O Hf O O O O O O O O Hf Hf O O O Hf Hf Hf O O O O O O Hf Hf O O O O O O O O La Sm O La La O La La La O O O Sm", "tags": "00010100001101010001111001111001111101100101001000011001000111011110001111212111112121212121211111221211212122221112212222211211122122121222122211111111111111111111", "positions_angstrom": [[9.522, 5.212, 6.712], [1.116, 10.161, 7.922], [8.882, 2.516, 6.705], [1.576, 9.919, 12.129], [2.77, 6.05, 5.879], [7.02, 1.7, 13.311], [8.828, 3.955, 5.928], [6.67, 3.954, 9.278], [2.35, 8.626, 5.997], [1.227, 9.735, 6.333], [0.189, 7.803, 12.881], [8.561, 5.3, 12.922], [7.623, 1.512, 6.438], [4.647, 8.295, 10.383], [9.323, 7.994, 6.652], [3.382, 4.469, 9.431], [2.025, 3.406, 5.617], [4.542, 7.228, 9.162], [2.175, 1.933, 7.668], [2.508, 0.672, 11.67], [8.072, 0.579, 11.046], [0.666, 2.013, 9.702], [1.764, 2.129, 11.99], [5.944, 7.46, 8.344], [6.15, 8.318, 6.964], [3.775, 0.773, 12.612], [10.407, 7.524, 14.45], [10.289, 7.761, 9.802], [2.69, 0.498, 10.016], [8.635, 5.38, 8.079], [1.447, 2.0, 6.21], [0.228, 8.897, 15.32], [6.034, 2.127, 11.127], [9.642, 9.912, 15.987], [9.45, 5.166, 11.597], [1.09, 3.1, 10.881], [1.71, 0.561, 5.49], [4.235, 3.147, 9.74], [7.226, 8.681, 10.337], [3.375, 7.465, 6.448], [9.518, 6.581, 5.869], [6.767, 0.885, 11.973], [7.717, 8.217, 6.544], [4.294, 5.756, 9.812], [3.365, 7.484, 8.073], [2.111, 4.739, 6.593], [1.55, 8.281, 12.063], [8.258, 4.146, 9.055], [6.875, 0.624, 7.604], [3.033, 4.495, 7.889], [9.944, 7.774, 8.158], [10.324, 0.871, 16.119], [0.228, 4.138, 11.865], [5.924, 9.937, 7.056], [8.842, 2.826, 8.303], [9.709, 9.223, 10.21], [4.935, 7.755, 5.992], [0.576, 4.932, 7.092], [10.242, 9.147, 5.963], [1.294, 7.825, 10.474], [8.263, 9.871, 9.984], [5.747, 2.678, 9.635], [5.98, 1.523, 8.596], [9.665, 6.458, 10.596], [5.962, 8.507, 11.362], [8.643, 4.152, 10.6], [8.21, 10.099, 15.273], [1.67, 0.915, 8.82], [10.326, 1.927, 6.333], [8.086, 10.448, 8.449], [2.045, 4.272, 10.278], [2.814, 7.674, 12.834], [9.647, 3.928, 19.85], [2.39, 9.922, 16.597], [1.537, 4.593, 24.506], [3.237, 10.472, 20.188], [8.543, 6.038, 22.976], [8.391, 5.324, 17.366], [6.132, 0.077, 18.348], [10.353, 5.948, 20.053], [0.532, 5.641, 18.174], [0.926, 2.756, 18.367], [6.786, 2.202, 22.5], [0.003, 2.02, 20.111], [1.531, 2.149, 24.443], [6.281, 6.448, 15.73], [3.286, 3.445, 24.082], [1.672, 6.063, 20.847], [6.787, 3.452, 24.086], [3.394, 1.166, 18.54], [5.04, 9.843, 24.502], [5.204, 1.896, 17.939], [10.284, 7.445, 22.485], [3.387, 7.185, 20.331], [8.824, 0.839, 20.594], [4.884, 8.674, 20.368], [9.57, 9.484, 19.359], [1.609, 1.151, 17.16], [6.79, 10.172, 22.689], [8.543, 9.85, 24.5], [6.754, 0.482, 20.187], [3.29, 4.916, 22.69], [9.769, 4.01, 15.502], [6.538, 7.433, 20.345], [10.287, 10.171, 22.679], [1.617, 0.99, 20.876], [3.285, 2.195, 22.494], [10.452, 7.822, 19.433], [5.041, 0.786, 22.98], [10.29, 8.699, 24.068], [1.538, 0.783, 22.968], [10.279, 2.199, 22.489], [3.464, 5.936, 15.849], [4.946, 0.738, 20.916], [8.293, 6.131, 20.627], [8.539, 2.157, 24.452], [5.041, 6.034, 22.979], [3.544, 6.585, 18.412], [3.292, 8.697, 24.072], [6.801, 7.45, 22.494], [3.294, 7.443, 22.49], [3.292, 10.168, 22.682], [5.034, 4.595, 24.51], [2.406, 8.808, 19.6], [7.686, 9.092, 19.965], [1.54, 7.402, 24.438], [5.613, 1.446, 16.087], [8.198, 5.444, 15.354], [10.039, 3.985, 17.477], [8.55, 7.406, 24.451], [6.79, 4.923, 22.697], [4.921, 8.816, 15.298], [8.538, 0.79, 22.974], [1.54, 6.029, 22.972], [4.978, 5.788, 17.196], [5.033, 2.152, 24.456], [8.472, 2.743, 17.746], [5.046, 7.403, 24.449], [8.54, 4.6, 24.507], [10.289, 4.916, 22.686], [5.078, 6.074, 20.844], [6.796, 8.7, 24.078], [10.286, 3.446, 24.078], [1.541, 9.843, 24.493], [6.96, 4.011, 14.774], [0.299, 0.419, 18.815], [2.483, 2.295, 15.767], [9.157, 9.245, 17.425], [5.41, 3.971, 17.793], [6.475, 2.342, 19.502], [5.968, 9.973, 12.127], [1.799, 7.552, 17.14], [7.414, 4.264, 19.13], [8.866, 7.262, 14.86], [3.92, 0.311, 14.816], [6.742, 8.72, 16.618], [4.206, 4.791, 13.416], [7.956, 2.005, 15.477], [6.298, 4.171, 12.669], [2.254, 4.376, 14.459], [0.923, 6.424, 15.067], [6.307, 6.829, 18.433], [6.011, 7.289, 12.398], [4.529, 7.022, 14.0]]}, "structure_after_r2SCAN": {"cell_angstrom": [10.5, 10.5, 30.0], "elements": "Si O Si O O O O O O Si O O O O Si Si O Si O Si O O O O Si O Si Si O O Si O O Si Si Si O O O Si O Si O O O Si Si Si Si O O O O O O O O O O O Si Si O O Si O O Si O O O O O O O Hf Hf O O Hf O O O Hf O O Hf O Hf O O Hf O Hf O O Hf Hf O O Hf O O Hf O O O O Hf Hf Hf O O O O O Hf O Hf O O O O O O O O Hf Hf O O O Hf Hf Hf O O O O O O Hf Hf O O O O O O O O La Sm O La La O La La La O O O Sm", "tags": "00010100001101010001111001111001111101100101001000011001000111011110001111212111112121212121211111221211212122221112212222211211122122121222122211111111111111111111", "positions_angstrom": [[9.522, 5.212, 6.712], [1.116, 10.161, 7.922], [8.882, 2.516, 6.705], [1.655, 9.96, 12.03], [2.77, 6.05, 5.879], [6.965, 1.591, 13.339], [8.828, 3.955, 5.928], [6.67, 3.954, 9.278], [2.35, 8.626, 5.997], [1.227, 9.735, 6.333], [0.406, 7.761, 12.737], [8.802, 5.471, 12.901], [7.623, 1.512, 6.438], [4.709, 8.326, 10.342], [9.323, 7.994, 6.652], [3.398, 4.467, 9.427], [2.025, 3.406, 5.617], [4.542, 7.228, 9.162], [2.175, 1.933, 7.668], [2.622, 0.69, 11.61], [8.129, 0.568, 11.05], [0.661, 1.977, 9.698], [1.875, 2.137, 11.944], [5.944, 7.46, 8.344], [6.15, 8.318, 6.964], [3.931, 0.781, 12.478], [10.75, 7.631, 14.342], [10.398, 7.814, 9.756], [2.764, 0.533, 9.95], [8.635, 5.38, 8.079], [1.447, 2.0, 6.21], [0.685, 9.056, 15.038], [6.104, 2.112, 11.11], [10.141, 10.066, 15.765], [9.58, 5.227, 11.534], [1.134, 3.068, 10.855], [1.71, 0.561, 5.49], [4.252, 3.151, 9.748], [7.335, 8.663, 10.234], [3.375, 7.465, 6.448], [9.518, 6.581, 5.869], [6.797, 0.845, 11.953], [7.717, 8.217, 6.544], [4.29, 5.763, 9.811], [3.365, 7.484, 8.073], [2.111, 4.739, 6.593], [1.722, 8.332, 11.92], [8.258, 4.146, 9.055], [6.875, 0.624, 7.604], [3.033, 4.495, 7.889], [9.944, 7.774, 8.158], [10.816, 1.021, 15.913], [0.221, 4.064, 11.788], [5.924, 9.937, 7.056], [8.842, 2.826, 8.303], [9.81, 9.271, 10.184], [4.935, 7.755, 5.992], [0.576, 4.932, 7.092], [10.242, 9.147, 5.963], [1.434, 7.903, 10.33], [8.348, 9.886, 9.965], [5.758, 2.672, 9.643], [5.98, 1.523, 8.596], [9.846, 6.474, 10.518], [6.085, 8.457, 11.245], [8.602, 4.285, 10.609], [8.692, 10.227, 15.08], [1.67, 0.915, 8.82], [10.326, 1.927, 6.333], [8.086, 10.448, 8.449], [2.046, 4.269, 10.244], [3.03, 7.766, 12.632], [10.161, 4.059, 19.649], [2.848, 10.032, 16.392], [2.099, 4.715, 24.271], [3.777, 10.588, 19.998], [9.104, 6.16, 22.741], [8.841, 5.428, 17.146], [6.692, 0.226, 18.131], [10.892, 6.064, 19.846], [0.996, 5.744, 17.968], [1.409, 2.895, 18.137], [7.347, 2.324, 22.265], [0.534, 2.153, 19.895], [2.093, 2.271, 24.208], [6.673, 6.496, 15.528], [3.848, 3.567, 23.847], [2.222, 6.186, 20.615], [7.349, 3.574, 23.851], [3.877, 1.266, 18.343], [5.602, 9.965, 24.268], [5.684, 2.035, 17.82], [10.846, 7.567, 22.25], [3.931, 7.309, 20.123], [9.38, 0.953, 20.389], [5.425, 8.793, 20.158], [10.114, 9.601, 19.141], [2.099, 1.257, 16.977], [7.352, 10.294, 22.454], [9.105, 9.972, 24.265], [7.316, 0.623, 19.96], [3.852, 5.038, 22.456], [10.212, 4.103, 15.284], [7.076, 7.594, 20.128], [10.849, 10.293, 22.444], [2.159, 1.121, 20.65], [3.847, 2.317, 22.26], [11.01, 7.942, 19.188], [5.602, 0.908, 22.745], [10.852, 8.82, 23.834], [2.1, 0.905, 22.733], [10.841, 2.321, 22.254], [3.831, 6.002, 15.733], [5.497, 0.847, 20.685], [8.847, 6.303, 20.433], [9.1, 2.279, 24.217], [5.602, 6.156, 22.744], [4.016, 6.739, 18.215], [3.854, 8.819, 23.838], [7.362, 7.572, 22.259], [3.856, 7.565, 22.255], [3.854, 10.29, 22.447], [5.596, 4.717, 24.276], [2.931, 8.927, 19.421], [8.226, 9.214, 19.701], [2.102, 7.524, 24.203], [6.071, 1.658, 15.972], [8.586, 5.52, 15.138], [10.464, 4.093, 17.273], [9.112, 7.528, 24.216], [7.351, 5.044, 22.462], [5.41, 8.949, 15.173], [9.1, 0.912, 22.739], [2.101, 6.151, 22.737], [5.405, 5.884, 17.027], [5.595, 2.274, 24.221], [8.942, 2.83, 17.536], [5.607, 7.524, 24.214], [9.101, 4.722, 24.272], [10.851, 5.038, 22.451], [5.642, 6.188, 20.614], [7.357, 8.822, 23.844], [10.848, 3.568, 23.843], [2.103, 9.965, 24.258], [7.34, 4.056, 14.625], [0.825, 0.545, 18.605], [2.975, 2.404, 15.586], [9.739, 9.36, 17.204], [5.82, 4.099, 17.656], [6.982, 2.479, 19.344], [6.061, 9.886, 12.077], [2.201, 7.711, 17.034], [7.845, 4.485, 19.023], [9.221, 7.422, 14.843], [4.486, 0.495, 14.67], [7.294, 8.736, 16.39], [4.461, 4.818, 13.297], [8.378, 2.093, 15.32], [6.486, 4.238, 12.591], [2.532, 4.424, 14.448], [1.261, 6.544, 14.972], [6.798, 6.911, 18.237], [6.217, 7.162, 12.174], [4.754, 7.159, 13.892]]}, "notes_on_the_results": {"known_limit": "Where our DFT code holds a lanthanide's 4f shell in the core, it uses pslibrary's PAW files with an added f projector. That projector was set by agreement with VASP, so a repeat in VASP isn't wholly independent. "}, "run_times": ["melt and quench of 2 cells with the learned potential PET-MAD, 64 runs (164 atoms): 2,258 to 6,462 s each on 4 vCPUs (AMD EPYC, Intel Xeon).", "r²SCAN relaxation in our DFT code, 128 runs (164 atoms): 135 to 974 s each on 16 vCPUs (AMD EPYC, Intel Xeon).", "HSE06 single point in our DFT code, 4 runs (164 atoms): 419 to 680 s each on 16 vCPUs (AMD EPYC, Intel Xeon)."]}